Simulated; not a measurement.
{"film": "amorphous Ga₂O₃", "guest": "Sr", "method": "Plane-wave PAW DFT in our DFT code, at Γ, in fixed periodic cells with one added atom of the guest. Many starts were proposed by a learned potential, and r²SCAN found every structure here, with a cutoff of 330 eV, coarse grids and a held total spin. Energies are single points at those structures, with a free spin and the program's search for lower electronic states, in r²SCAN, r²SCAN+rVV10 and PBEsol at 570 eV, and in HSE06 and DD-PBE0 at 510 eV. (The cutoffs are smooth, and the program's warnings quote their upper ends, 10% higher.) Another method may prefer another site, spin or path than r²SCAN's. DD-PBE0 is PBE0 with 1/ε∞ of exact exchange, here 0.29. A full shell with a wide gap was tested for a magnetic state only in r²SCAN. There is no spin–orbit coupling, and no thermal or zero-point term. A cell's highest filled and lowest empty Kohn–Sham levels are given where they lie at the guest, shifted for its images, which can put them outside the gap.", "cells": "The film is modelled by 6 periodic cells, with no surface, which were chosen from 8 for a low energy and a wide gap. First the learned potential PET-MAD-S 1.6 quenched them from the melt at a median rate of about 50 K/ps, with springs to keep hot anions from pairing. r²SCAN, in an earlier build of our DFT code, then aged each by keeping whichever of over 100 local disturbances lowered it, and r²SCAN+rVV10 relaxed it to zero stress. This record uses 2 of them.", "check_against_measurements": "We found no measured energy of solution or charge level to check these against. Ten ions' bonds in silica, two silicate glasses and As₂Se₃ were a mean of 3.7% from those in X-ray absorption, and mostly too long, which missed our mark of 3%. The measured ions have compensating charges nearby, which these lack, and six are in a glass of another composition.", "known_errors": "Cells scatter by a median 0.14 eV, and in 10 trials another seed's first search moved the stablest energy by a mean of 0.15 eV (each about 6% of a typical one), and at worst by 0.65 eV. In cells four times as large, 9 energies at charge +1 moved by a mean of 0.02 eV (about 1%), 16 at +2 by 0.10 eV (2%), and 10 at higher charges by 0.25 eV (5%), and at worst by 0.53 eV. About a tenth of charged sites have a potential that is centred away from the guest, and can be further off. VASP's r²SCAN, at the same structures, differed from 21 energies of solution by a mean of 0.04 eV (1.5%). A search twice as hard found a site over 0.1 eV lower for 16 of 81 charges, and ended that much higher for 3. Real films have rarer and deeper sites, and other defects, than a few small cells do, and their density may differ.", "film_alone": {"atoms_in_a_cell": {"Ga": 42, "O": 63}, "density_g_per_cm3": 5.33, "r²SCAN_permittivity_at_Γ_as_a_median_of_three_cells": {"static": 11.27, "optical": 3.47}, "gap_at_Γ_eV": {"r²SCAN": 2.6, "r²SCAN+rVV10": 2.55, "PBEsol": 1.95, "HSE06": 3.78, "DD-PBE0": 4.93}}, "definitions": "An energy of solution is that of moving one atom from its own crystal (fcc Sr, relaxed in each semilocal method on a dense mesh), or from the vacuum, to the lowest site found in a cell. Any electrons go to or from the middle of that method's gap. A real contact sets another Fermi level, and each eV higher adds the charge × 1 eV, so a negative energy needn't mean that the metal dissolves. A charge is the whole cell's, and needn't be the guest's oxidation state. Its images are corrected by Kumagai and Oba's scheme. Charges from 0 to +2 were tried. A learned potential relaxed over 100 starts in a cell, in its voids and its bonds, and at each charge r²SCAN relaxed the lowest few and some others. In cell 1 r²SCAN also started from low sites found there for Sn. The guest replaces no atom, so a slow reaction with the film could end lower. A charge has values only if r²SCAN leaves no loose electron, hole or spin in the film in at least half of the cells, though the film's own bonds may take up or give a pair of electrons. A level under 0 or over the gap lies in a band. Two of the film's atoms count as bonded up to 0.33 Å over their covalent radii's sum, unless both are Si, Ge, B or P and they share two or more N, O or C neighbours. A bond is listed as broken or made only if their distance also changes by over 0.5 Å, and a metal's contacts with metals, Si or Ge aren't listed.", "stablest_charge_at_mid-gap": {"r²SCAN": "+2", "r²SCAN+rVV10": "+2", "PBEsol": "+2", "HSE06": "+2", "DD-PBE0": "+2"}, "its_mean_energy_of_solution_eV": {"from_its_crystal": {"r²SCAN+rVV10": -6.11, "PBEsol": -5.69}, "from_the_free_atom": {"r²SCAN": -7.6, "r²SCAN+rVV10": -8.09, "PBEsol": -7.5, "HSE06": -7.42, "DD-PBE0": -7.64}}, "methods_agree_on": {"the_sign_from_its_crystal": true, "the_sign_from_the_free_atom": true}, "by_charge": {"+2": {"mean_from_its_crystal_eV": {"r²SCAN+rVV10": -6.11, "PBEsol": -5.69}, "mean_from_the_free_atom_eV": {"r²SCAN": -7.6, "r²SCAN+rVV10": -8.09, "PBEsol": -7.5, "HSE06": -7.42, "DD-PBE0": -7.64}, "r²SCAN_lowest_sites": {"cell 1": {"from_its_crystal_eV": -6.03, "charge_correction_in_that_eV": 0.81, "film's_bonds_changed": "none", "neighbours_Å": "O 2.51, O 2.55, O 2.60, O 2.71, O 2.75, O 2.79, O 3.10", "guest's_Bader_charge_e": 1.68, "cell's_moment_μB": 0, "atoms_within_3.6_Å_of_the_guest_xyz": "O -2.31 -0.39 -0.89; O 1.45 -2.09 0.16; O 0.51 -1.20 -2.25; O 1.76 -0.03 2.06; O 0.67 2.33 1.29; O 0.91 2.13 -1.55; O -0.92 0.36 2.94; Ga 2.20 -1.74 -1.55; O -2.62 1.41 1.59; Ga -0.94 2.24 2.38; Ga 0.53 -0.61 3.32; O 3.16 -0.18 -1.41; Ga -3.37 0.81 -0.04"}, "cell 2": {"charge_correction_in_that_eV": 0.81, "film's_bonds_changed": "none", "neighbours_Å": "O 2.36, O 2.52, O 2.62, O 2.65, O 2.68, O 2.70, O 2.75", "guest's_Bader_charge_e": 1.65, "cell's_moment_μB": 0, "atoms_within_3.6_Å_of_the_guest_xyz": "O 2.28 0.57 0.18; O -1.48 1.43 1.46; O -0.33 0.33 -2.57; O -0.11 2.50 -0.85; O 0.18 -2.67 -0.22; O -1.91 -1.44 1.25; O 0.74 -1.56 2.14; Ga -1.71 -2.59 -0.19; Ga -1.08 3.04 0.59; O 1.98 -1.44 -2.20; O -2.58 -1.62 -1.43; Ga -2.90 0.12 1.71; Ga -0.89 2.16 -2.43; O 0.89 2.77 1.72; Ga 2.48 2.29 0.89; Ga -2.20 -0.34 -2.71; Ga -0.52 1.48 3.14; Ga 3.28 -0.73 1.08"}}}}, "charges_with_no_value": {"0": "In r²SCAN an electron lies in the film, away from the guest, in most or all of the cells.", "+1": "In r²SCAN an electron lies in the film, away from the guest, in most or all of the cells."}, "run_times": ["the guest's starting places, by geometry alone, 2 runs: 5 s each on 4 vCPUs (AMD EPYC 9755).", "relaxations with a learned potential, and not DFT, 12 runs (106 atoms): 5 to 18 s each on one shared H100.", "relaxations at each charge, in r²SCAN at the searches' cutoff, in our DFT code, 2 runs (106 atoms): 33 to 34 s each on one H100.", "relaxations at each charge, in r²SCAN at the searches' cutoff, in our DFT code (106 atoms): 78 s on 4 vCPUs (AMD EPYC 9755).", "single points in r²SCAN, then r²SCAN+rVV10, then PBEsol, with the search for lower states, in our DFT code, 4 runs (105 to 106 atoms): 54 to 95 s each on 8 vCPUs (AMD EPYC, AMD EPYC 9755).", "single points in HSE06, then DD-PBE0, with the search for lower states, in our DFT code, 2 runs (105 atoms): 13 s each on one H200.", "relaxations of the film with the guest taken out, in r²SCAN at the searches' cutoff, in our DFT code, 2 runs (105 atoms): 56 to 71 s each on 4 vCPUs (AMD EPYC 9755).", "single points in HSE06, then DD-PBE0, with the search for lower states, in our DFT code, 2 runs (106 atoms): 21 to 23 s each on one H100.", "the free atom in r²SCAN, in our DFT code (1 atoms): 42 s on 8 vCPUs (AMD EPYC).", "the free atom in r²SCAN+rVV10, in our DFT code (1 atoms): 44 s on 8 vCPUs (AMD EPYC).", "the free atom in PBEsol, in our DFT code (1 atoms): 8 s on 8 vCPUs (AMD EPYC).", "the free atom in HSE06, in our DFT code (1 atoms): 36 s on 8 vCPUs (AMD EPYC).", "the free atom in DD-PBE0, in our DFT code (1 atoms): 58 s on 8 vCPUs (AMD EPYC 9755).", "the guest's own crystal, relaxed in r²SCAN, in our DFT code (1 atoms): 41 s on 8 vCPUs (AMD EPYC).", "the guest's own crystal, relaxed in r²SCAN+rVV10, in our DFT code (1 atoms): 44 s on 8 vCPUs (AMD EPYC).", "the guest's own crystal, relaxed in PBEsol, in our DFT code (1 atoms): 12 s on 8 vCPUs (AMD EPYC)."]}